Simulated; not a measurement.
{"formula": "In4As3P", "space_group": "P-43m", "property": "dielectric response", "method": {"name": "r²SCAN perturbation theory for the field, and r²SCAN+rVV10 finite displacements for the vibrations, at 0 K", "program": "dft", "known_error": "In our tests against measurements, in r²SCAN, electronic permittivities of main-group and closed-shell compounds were typically 4% too high (65 crystals), and static ones under 20 were 4% off (85, mostly measured at room temperature)."}, "notes": ["In our tests on crystals that have gaps under 1.5 eV and no Pb or Bi, the electronic permittivity was up to 40% off.", "The indices and the reflectance, at normal incidence, hold well below the gap and above the vibrations, and the polarisability is by Clausius and Mossotti's relation.", "Tensors have x along a and y in the plane of a and b, and a Born tensor is that of the atom at its site's listed position, with a row for each direction of the field.", "The listed frequencies are harmonic, at Γ and transverse, with each degenerate set given once. Stability away from Γ wasn't calculated.", "The static permittivity is for a cell that keeps its shape, so it leaves out any part from a piezoelectric strain."], "caution": "Some of these results are doubtful; see the notes after them.", "values": {"static_permittivity": 15.0, "electronic_permittivity": 12.1, "ionic_permittivity": 2.88, "refractive_index": 3.47, "principal_refractive_indices": [3.475, 3.475, 3.475], "birefringence": 0.0, "reflectance_below_the_gap": 0.306, "electronic_polarisability_Å3_per_formula_unit": 41.2, "static_permittivity_tensor": [[15.0, 0, 0], [0, 15.0, 0], [0, 0, 15.0]], "electronic_permittivity_tensor": [[12.1, 0, 0], [0, 12.1, 0], [0, 0, 12.1]], "born_charges_e": [{"site": "In", "mean": 2.58, "tensor": [[2.58, -0.02, -0.02], [-0.02, 2.58, -0.02], [-0.02, -0.02, 2.58]]}, {"site": "As", "mean": -2.5, "tensor": [[-2.38, 0, 0], [0, -2.56, 0], [0, 0, -2.56]]}, {"site": "P", "mean": -2.84}], "infrared_active_frequencies_cm-1": [57, 207, 216, 303], "permittivity_that_each_adds": [0.01, 0.19, 1.94, 0.74], "other_optical_frequencies_cm-1": [53, 171, 173, 219], "highest_polar_longitudinal_frequency_cm-1": 314}, "structure": {"cell": {"a": 6.032}, "sites": [["In", "4e", 0.246, 0.246, 0.246], ["As", "3c", 0, 0.5, 0.5], ["P", "1a", 0, 0, 0]], "relaxed_in": "r²SCAN+rVV10", "starting_structure": "an ordered model of a disordered alloy, made by putting other elements into a structure from the Materials Project or the Crystallography Open Database and relaxing it with the learned potential PET-OMat"}, "ground_state": {"method": "r²SCAN+rVV10", "program": "dft", "energy_above_hull_meV_per_atom": 3, "magnetic_order": "none"}, "notes_on_the_results": {"notes": ["The least direct gap is only 0.35 eV in r²SCAN, whose gaps are usually too narrow, so the electronic permittivity and the figures that follow from it may be too large. In our tests r²SCAN's ε∞ was 7% above measurement in GaAs, but 29% in Cu₂O, whose band edge has d states.", "Of the 2.88 that the ions add to the mean permittivity, 1.94 comes from the vibration at 216 cm⁻¹ (kinetic energy 63% As and 37% In) and 0.74 from that at 303 cm⁻¹ (89% P and 11% In). The lowest vibration that adds 0.1 or more is at 207 cm⁻¹ (89% As and 10% In), and adds 0.19. The polar vibrations' mean frequency, weighted by what each adds and taken over inverse squares, is 231 cm⁻¹. That leaves out those under 207 cm⁻¹, which together add only 0.01.", "The lowest optical vibration's kinetic energy is 70% In and 30% As, and the highest one's 89% P and 11% In.", "The remaining notes are on the crystal's structure and ground state.", "In r²SCAN+rVV10, a gap as narrow as this crystal's is often half the real one, or less."]}, "run_times": {"this_property": ["r²SCAN+rVV10 finite-difference Γ-point phonons with their ground state (8 atoms, 256 k-points): 45 s on 16 vCPUs (AMD EPYC).", "r²SCAN DFPT permittivity and Born charges with their ground state (8 atoms, 256 k-points, 256-point k-mesh for the density and further k-points of its own for the field's response): 25 s on 16 vCPUs (AMD EPYC).", "Together these used 19 vCPU-minutes."]}}